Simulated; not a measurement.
{"formula": "KLuP2O7", "space_group": "P2_1/c", "property": "lattice thermal conductivity", "of": {"temperature_K": 300}, "method": {"name": "the phonons' Boltzmann equation with three-phonon, four-phonon and isotope scattering, and wave-like tunnelling between branches, on forces from r²SCAN", "program": "The DFT code, and phono3py 4.13, with our own scripts for the force constants, the four-phonon rates and the isotopes' scattering", "known_error": "In our test of r²SCAN near 300 K on 7 crystals with such strongly damped phonons, it was typically a factor of 1.4 from the measured value, and mostly too low. Our first tests had four-phonon rates from the quartic constants alone. With this record's method, on r²SCAN's or r²SCAN+rVV10's forces from the DFT code, 68 crystals' conductivities near 300 K lay a median of 12% above their measured values, and missed them by a factor of 1.3 on average. Most of those have no molecular ion."}, "notes": ["The crystal is taken as perfectly ordered, and any mixing of its elements on one kind of site, as in a solid solution, would usually lower the conductivity, and greatly if their masses differ widely.", "The conductivity is a mean over directions, for the perfect lattice as it is at 0 K, whether or not that survives to this temperature.", "The force constants were fitted to the forces in 70 randomly displaced supercells, with Born charges found by perturbation theory with r²SCAN.", "The strongest bonds set the cubic forces' share, which says little of a loosely held atom.", "The carriers' medians are weighted by the heat that each mode carries, and that of the free path needn't be the product of the other two. These medians follow whichever modes still carry the heat, so more scattering can raise them.", "Branches are counted from the lowest at each wavevector.", "The phonons' mesh has 125 wavevectors, and a listed mode's share of the heat is that of all its equivalent wavevectors together. The modes nearest Γ also stand for the longer waves that the mesh misses, so their shares, and those of the lowest frequencies, depend on the mesh. The four-phonon rates are sampled at random, so the lifetime and share of a mode that is scattered mostly that way can be far off.", "Tunnelling between branches is in the conductivity, and is left out of the shares of the heat and of the medians.", "An element's sites are numbered in the order in which the structure lists them.", "Wavevectors q are in the reciprocal axes of the conventional cell.", "The remaining notes are on the crystal's structure and ground state.", "The gap in r²SCAN is typically 20 to 30% too narrow, by our tests."], "caution": "Some of these results are doubtful; see the notes after them.", "structure": {"cell": {"a": 7.559, "b": 10.808, "c": 8.566, "beta": 107.11}, "sites": [["K", "4e", 0.1727, 0.179, 0.0682], ["Lu", "4e", 0.2329, 0.5961, 0.2538], ["P", "4e", 0.1298, 0.6022, 0.815], ["P", "4e", 0.4441, 0.6428, 0.6934], ["O", "4e", 0.0116, -0.0004, 0.2122], ["O", "4e", 0.0708, 0.7294, 0.7404], ["O", "4e", 0.1337, 0.5965, 0.9913], ["O", "4e", 0.3384, 0.5764, 0.8104], ["O", "4e", 0.3306, 0.6141, 0.52], ["O", "4e", 0.3653, 0.0841, 0.7601], ["O", "4e", 0.4584, 0.7205, 0.2371]], "relaxed_in": "r²SCAN", "starting_structure": "a calculated one from the Materials Project"}, "values": {"conductivity_W_per_m_K": 0.86, "conductivity_by_axis_W_per_m_K": {"a": 0.81, "b": 0.91, "c": 0.86}, "isotopically_pure_conductivity_W_per_m_K": 0.86, "conductivity_in_100_nm_grains_W_per_m_K": 0.81, "conductivity_by_axis_within_one_100_nm_grain_W_per_m_K": {"a": 0.75, "b": 0.82, "c": 0.84}, "frequency_below_which_heat_is_carried_in_100_nm_grains_cm-1": {"50%": 46, "90%": 377}, "percent_of_heat_by_the_lowest_three_branches_in_100_nm_grains": 50, "lattice_thermal_diffusivity_mm2_per_s": 0.47, "isochoric_heat_capacity_MJ_per_m3_K": 1.85, "heat_carriers": {"median_free_path_nm": 5.1, "median_speed_km_per_s": 1.9, "median_lifetime_ps": 2.5, "percent_of_heat_capacity_that_carries_half_the_heat": 0.89}, "frequency_below_which_heat_is_carried_cm-1": {"50%": 40, "90%": 318}, "percent_of_heat_by_frequency_cm-1": {"0 to 100": 78, "100 to 200": 11, "200 to 300": 1, "300 to 400": 2, "400 to 500": 1, "500 to 600": 3, "over 600": 3}, "percent_of_heat_by_branch": {"1": 18, "2": 22, "3": 15, "4": 6, "5": 3, "6": 1, "7 to 132": 35}, "modes_that_carry_the_most_heat": [{"branch": 2, "at": "q = (0, 1/5, 0)", "equivalent_wavevectors": 2, "frequency_cm-1": 23, "speed_km_per_s": 3.5, "lifetime_ps": 20, "percent_of_heat": 6.4}, {"branch": 2, "at": "q = (1/5, 0, 0)", "equivalent_wavevectors": 2, "frequency_cm-1": 33, "speed_km_per_s": 3.5, "lifetime_ps": 6.9, "percent_of_heat": 3.7}, {"branch": 3, "at": "q = (0, 1/5, 0)", "equivalent_wavevectors": 2, "frequency_cm-1": 29, "speed_km_per_s": 4.2, "lifetime_ps": 6.5, "percent_of_heat": 3.1}, {"branch": 2, "at": "q = (1/5, 1/5, 0)", "equivalent_wavevectors": 4, "frequency_cm-1": 27, "speed_km_per_s": 2.2, "lifetime_ps": 8.6, "percent_of_heat": 2.9}, {"branch": 2, "at": "q = (0, 1/5, 1/5)", "equivalent_wavevectors": 4, "frequency_cm-1": 30, "speed_km_per_s": 2.7, "lifetime_ps": 5.6, "percent_of_heat": 2.6}, {"branch": 1, "at": "q = (0, 0, 1/5)", "equivalent_wavevectors": 2, "frequency_cm-1": 16, "speed_km_per_s": 2.3, "lifetime_ps": 12, "percent_of_heat": 2.3}, {"branch": 3, "at": "q = (1/5, 0, 0)", "equivalent_wavevectors": 2, "frequency_cm-1": 34, "speed_km_per_s": 3.5, "lifetime_ps": 4.4, "percent_of_heat": 2.3}, {"branch": 1, "at": "q = (1/5, 0, 0)", "equivalent_wavevectors": 2, "frequency_cm-1": 16, "speed_km_per_s": 1.8, "lifetime_ps": 16, "percent_of_heat": 2.3}], "heat_capacity_weighted_anharmonic_linewidth_percent_of_frequency": 4.7, "cubic_forces_at_classical_thermal_displacements_percent_of_harmonic": 13, "four_phonon_percent_of_heat_carrying_phonons_scattering": 17, "tunnelling_percent_of_conductivity": 43}, "ground_state": {"method": "r²SCAN", "program": "dft", "energy_above_hull_meV_per_atom": 0, "magnetic_order": "none"}, "notes_on_the_results": {"notes": ["The isotopes' scattering is by Tamura's formula, with each atom's density of modes from our own sum over 7,575 wavevectors, in place of phono3py's widths.", "The four-phonon rates are our own sum of the golden rule. Beside the quartic constants, their amplitude has the cubic ones in second order, which cancel much of the quartic term where stiff bonds swing.", "Resonances, which the three-phonon rates already count, are subtracted from the four-phonon ones, and a rate that then falls below zero is set to zero.", "The conductivity would be 13% higher without four-phonon scattering, and unchanged in the relaxation-time approximation.", "Our own correction for the longest sound waves, which phono3py's mesh samples poorly, gives 9% of the conductivity.", "The grains' walls are taken to scatter every phonon. The conductivity in grains includes 0.37 W/(m K) of tunnelling, which was calculated again with the walls' scattering added to the modes' widths. The values by axis within one grain include tunnelling.", "Tunnelling isn't calculated again for the mean values without four-phonon scattering and with one isotope of each element, but is held at 0.37 W/(m K).", "By the fitted force constants, the lowest optical mode at Γ is 46 cm⁻¹, with 54% of its kinetic energy on O (19% on O3 and 13% on O6), 17% on P (11% on P1), 16% on Lu and 14% on K; and the lowest mode of the waves that double the cell, at q = (0, 1/2, 0), is 31 cm⁻¹, moving the atoms mostly along c, with 44% of its kinetic energy on Lu, 32% on O and 16% on P. Under 40 cm⁻¹ the fit can be off by tens of cm⁻¹, and can hide a weak instability. A mode can be low because its atoms are heavy, so these shares needn't show which atom is held most loosely.", "At 300 K its phonons are strongly damped. Heat then also shifts their frequencies, which is left out, and can change the value by a third or more.", "A separate calculation of its harmonic spectrum, by frozen waves, found no imaginary mode at its own wavevectors."]}, "run_times": {"this_property": ["Drawing of randomly displaced supercells: 9 s on 4 vCPUs (Intel Xeon).", "r²SCAN single point, 74 runs: from 9 s (132 atoms, 1 k-point) to 96 s (220 atoms, 2 k-points) on 16 vCPUs, summing to 36 min.", "r²SCAN DFPT permittivity and Born charges with their ground state (44 atoms, 20 k-points, further k-points of its own for the field's response): 40 s on 16 vCPUs (AMD EPYC).", "phono3py and our own script, phonon Boltzmann transport with three-phonon scattering and randomly sampled four-phonon processes, after a fit of force constants to given forces (44 atoms, 125 three-phonon q-points): 23 min on 16 vCPUs (AMD EPYC).", "Together these used 16 vCPU-hours."]}}